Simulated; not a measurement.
{"formula": "K6AuBr5", "space_group": "C2/m", "property": "band gap", "method": {"name": "HSE06, without phonons or spin–orbit coupling, but for the values that name the coupling", "program": "dft"}, "notes": ["The change that spin–orbit coupling makes to the gap is from HSE06 made self-consistent with it.", "Coordinates of k are in the reciprocal axes of the conventional cell."], "values": {"band_gap_eV": 4.63, "gap_type": "indirect, but nearly direct", "valence_top_at": "zone-boundary point k = (0, 1, 0.5)", "conduction_bottom_at": "zone-boundary point k = (0, 0, 0.5)", "least_direct_gap_eV": 4.65, "least_direct_gap_at": "zone-boundary point k = (0, 0, 0.5)", "band_gap_with_spin_orbit_eV": 4.53, "least_direct_gap_with_spin_orbit_eV": 4.55}, "structure": {"cell": {"a": 8.021, "b": 13.892, "c": 8.02, "beta": 109.47}, "sites": [["K", "4i", 0.2523, 0, 0.7488], ["K", "8j", 0.2482, 0.332, 0.7486], ["Au", "2a", 0, 0, 0], ["Br", "2d", 0, 0.5, 0.5], ["Br", "4g", 0, 0.3332, 0], ["Br", "4h", 0, 0.1658, 0.5]], "relaxed_in": "r²SCAN+rVV10", "starting_structure": "a calculated one from the Alexandria database"}, "ground_state": {"method": "r²SCAN+rVV10", "program": "dft", "energy_above_hull_meV_per_atom": 25, "band_gap_eV": 4.34, "band_gap_with_spin_orbit_eV": 4.2, "magnetic_order": "none"}, "notes_on_the_results": {"on_the_method": {"known_error": "In our tests on ten ionic halides to which it gave 4 to 6 eV, HSE06 was 1.1 to 2.6 eV narrower than the measured band gap."}}, "run_times": {"this_property": ["HSE06 single point with band energies, 2 runs (12 atoms): 17 s (8 k-points, bands at 3 k-points) and 24 s (18 k-points, bands at 7 k-points) on 16 vCPUs (Intel Xeon).", "HSE06+SOC single point with band energies (12 atoms, 8 k-points, bands at 3 k-points): 2.6 min on 16 vCPUs (Intel Xeon).", "Together these used 53 vCPU-minutes."]}}